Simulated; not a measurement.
{"formula": "C2H14N2O16P4Sc2", "space_group": "P2/c", "property": "electric field gradients and quadrupole couplings", "method": {"name": "r²SCAN+rVV10", "program": "dft", "known_error": "In our tests on 74 crystals, 83 quadrupole couplings of various elements lay typically 10% from the measured ones, and within 25% four times in five, though small ones can be far off."}, "notes": ["The gradients are for atoms at rest. Vzz is the tensor's principal value of largest size. A coupling is the size of eQVzz/h, for the isotope's tabulated quadrupole moment Q (Stone, IAEA, INDC(NDS)-0833, 2021). A site's number counts its element's sites in the structure's order.", "Our tests had no ²H, and no ¹⁴N in a molecule. Where water or a CH₃, NH₃ or NH₄ group turns, a measured coupling is an average, and can be far smaller.", "The remaining notes are on the crystal's structure and ground state.", "The gap in r²SCAN+rVV10 is typically 20 to 30% too narrow, by our tests."], "caution": "Some of these results are doubtful; see the notes after them.", "values": {"sites": {"N": {"Vzz_1e21_V_per_m2": 2.2, "asymmetry": 0.38, "isotope": "14N", "quadrupole_coupling_size_MHz": 1.09, "highest_NQR_line_MHz": 0.918}, "H1": {"Vzz_1e21_V_per_m2": 2.66, "asymmetry": 0.06, "isotope": "2H", "quadrupole_coupling_size_MHz": 0.184, "highest_NQR_line_MHz": 0.141}, "H2": {"Vzz_1e21_V_per_m2": 2.6, "asymmetry": 0.07, "isotope": "2H", "quadrupole_coupling_size_MHz": 0.18, "highest_NQR_line_MHz": 0.138}, "H3": {"Vzz_1e21_V_per_m2": 2.75, "asymmetry": 0.04, "isotope": "2H", "quadrupole_coupling_size_MHz": 0.19, "highest_NQR_line_MHz": 0.144}, "H4": {"Vzz_1e21_V_per_m2": 2.53, "asymmetry": 0.04, "isotope": "2H", "quadrupole_coupling_size_MHz": 0.175, "highest_NQR_line_MHz": 0.133}, "H5": {"Vzz_1e21_V_per_m2": 3.1, "asymmetry": 0.03, "isotope": "2H", "quadrupole_coupling_size_MHz": 0.214, "highest_NQR_line_MHz": 0.162}, "H6": {"Vzz_1e21_V_per_m2": 3.27, "asymmetry": 0.1, "isotope": "2H", "quadrupole_coupling_size_MHz": 0.226, "highest_NQR_line_MHz": 0.175}, "H7": {"Vzz_1e21_V_per_m2": 2.73, "asymmetry": 0.14, "isotope": "2H", "quadrupole_coupling_size_MHz": 0.189, "highest_NQR_line_MHz": 0.148}, "Sc1": {"Vzz_1e21_V_per_m2": -1.26, "asymmetry": 0.11, "Vzz_axis": "at 47° to its shortest bond (to O)", "isotope": "45Sc", "quadrupole_coupling_size_MHz": 6.7, "highest_NQR_line_MHz": 1.43}, "Sc2": {"Vzz_1e21_V_per_m2": -1.04, "asymmetry": 0.33, "Vzz_axis": "towards a neighbouring O", "isotope": "45Sc", "quadrupole_coupling_size_MHz": 5.53, "highest_NQR_line_MHz": 1.17}, "C": {"Vzz_1e21_V_per_m2": 3.89, "asymmetry": 0.4}, "P1": {"Vzz_1e21_V_per_m2": 2.34, "asymmetry": 0.58}, "P2": {"Vzz_1e21_V_per_m2": 3.89, "asymmetry": 0.13}, "O1": {"Vzz_1e21_V_per_m2": 8.78, "asymmetry": 0.1, "isotope": "17O", "quadrupole_coupling_size_MHz": 5.43, "highest_NQR_line_MHz": 1.63}, "O2": {"Vzz_1e21_V_per_m2": 8.65, "asymmetry": 0.14, "isotope": "17O", "quadrupole_coupling_size_MHz": 5.35, "highest_NQR_line_MHz": 1.6}, "O3": {"Vzz_1e21_V_per_m2": 8.48, "asymmetry": 0.05, "isotope": "17O", "quadrupole_coupling_size_MHz": 5.25, "highest_NQR_line_MHz": 1.57}, "O4": {"Vzz_1e21_V_per_m2": 12.0, "asymmetry": 0.9, "isotope": "17O", "quadrupole_coupling_size_MHz": 7.42, "highest_NQR_line_MHz": 1.99}, "O5": {"Vzz_1e21_V_per_m2": 8.47, "asymmetry": 0.12, "isotope": "17O", "quadrupole_coupling_size_MHz": 5.24, "highest_NQR_line_MHz": 1.57}, "O6": {"Vzz_1e21_V_per_m2": 8.09, "asymmetry": 0.23, "isotope": "17O", "quadrupole_coupling_size_MHz": 5.01, "highest_NQR_line_MHz": 1.49}, "O7": {"Vzz_1e21_V_per_m2": 8.85, "asymmetry": 0.31, "isotope": "17O", "quadrupole_coupling_size_MHz": 5.48, "highest_NQR_line_MHz": 1.61}, "O8": {"Vzz_1e21_V_per_m2": 11.4, "asymmetry": 0.84, "isotope": "17O", "quadrupole_coupling_size_MHz": 7.08, "highest_NQR_line_MHz": 1.92}}}, "structure": {"cell": {"a": 9.35, "b": 9.072, "c": 9.912, "beta": 119.68}, "sites": [["N", "4g", 0.1375, 0.2056, 0.1946], ["H", "4g", 0.0578, 0.0132, 0.6694], ["H", "4g", 0.1024, 0.1165, 0.4268], ["H", "4g", 0.1193, 0.2359, 0.0868], ["H", "4g", 0.1371, 0.2997, 0.254], ["H", "4g", 0.2527, 0.1594, 0.2524], ["H", "4g", 0.3952, 0.4098, 0.1316], ["H", "4g", 0.4629, 0.2918, 0.4934], ["Sc", "2e", 0, 0.6185, 0.25], ["Sc", "2f", 0.5, 0.8924, 0.25], ["C", "4g", 0.0125, 0.0943, 0.18], ["P", "4g", 0.234, 0.3994, 0.5633], ["P", "4g", 0.3286, 0.1556, 0.9748], ["O", "4g", 0.1167, 0.3523, 0.6189], ["O", "4g", 0.1447, 0.4405, 0.3905], ["O", "4g", 0.1641, 0.2342, 0.9112], ["O", "4g", 0.3247, 0.4608, 0.1645], ["O", "4g", 0.3433, 0.048, 0.0979], ["O", "4g", 0.3521, 0.0854, 0.8484], ["O", "4g", 0.3614, 0.2792, 0.5891], ["O", "4g", 0.4719, 0.2756, 0.0605]], "relaxed_in": "r²SCAN+rVV10", "starting_structure": "a measured one from the Crystallography Open Database"}, "ground_state": {"method": "r²SCAN+rVV10", "program": "dft", "energy_above_hull_meV_per_atom": 28, "magnetic_order": "none"}, "notes_on_the_results": {"notes": ["Where the asymmetry is near 1, Vzz's sign and axis say little."]}, "run_times": {"this_property": ["r²SCAN+rVV10 single point with electric field gradients (80 atoms, 60 k-points): 33 s on 16 vCPUs (AMD EPYC)."]}}